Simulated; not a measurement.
{"formula": "Rb2MoCl6", "space_group": "R-3m", "property": "Bader charges", "method": {"name": "r²SCAN+U+rVV10 (U = 2.7 eV on Mo), with Bader's analysis of the density", "program": "our DFT code", "known_error": "In our tests on over 100 crystals, our DFT code's and VASP's mean charges of an element differed by 0.01 e in the median, and by about 0.3 e at most, in perchlorates, where our DFT code's match a calculation with all the electrons."}, "notes": ["A Bader charge is not an oxidation state: in a salt it's usually smaller, and in an alloy it also counts how the atoms share the space.", "Our own script averages the atoms' charges, and gives any maximum of the density on a bond between two like atoms of a non-metal or metalloid to those atoms.", "The remaining notes are on the crystal's structure and ground state.", "r²SCAN+U+rVV10 can choose the wrong magnetic order, or give one to a crystal that really has none.", "With a U, an order of the d orbitals can distort a crystal far more than it really does."], "caution": "The crystal's structure or ground state is in some doubt; see the notes after the results.", "values": {"mean_charges_e": {"Rb": 0.88, "Mo": 2.0, "Cl": -0.63}, "mean_basin_volumes_Å3": {"Rb": 26.8, "Mo": 12.2, "Cl": 29.6}}, "structure": {"cell": {"a": 7.001, "c": 17.233}, "sites": [["Rb", "6c", 0, 0, 0.2499], ["Mo", "3a", 0, 0, 0], ["Cl", "18h", 0.161, 0.839, 0.0807]], "relaxed_in": "r²SCAN+U+rVV10 (U = 2.7 eV on Mo)", "starting_structure": "a calculated one, made by putting other elements into a structure from the Materials Project or the Crystallography Open Database and relaxing it with the learned potential PET-OMat"}, "ground_state": {"method": "r²SCAN+U+rVV10", "program": "our DFT code", "energy_above_hull_meV_per_atom": 0, "magnetic_order": "antiferromagnetic", "kind_of_order_is_decided_in_this_method": false}, "notes_on_the_results": {"notes": ["The remaining notes are on the crystal's structure and ground state.", "The crystal's structure is within 0.1 Å of space group Fm-3m.", "The crystal's relaxation began in space group Fm-3m with 9 atoms in the primitive cell, and didn't keep that symmetry.", "The magnetic order is undecided, since the lowest states are too close to rank with confidence. The spins lie 7.0 Å or more apart and hardly couple, so they would be paramagnetic at all but the lowest temperatures.", "The gap depends on the order: in r²SCAN+U+rVV10 and on the same k-points, another state, with a net moment of 2.0 μB per formula unit, has a gap that is 0.24 eV narrower.", "The gap in r²SCAN+U+rVV10 may be too narrow, but a U on Mo or W can also open a gap in a crystal that is really a metal."]}, "run_times": {"this_property": ["Our DFT code, r²SCAN+U+rVV10 single point with Bader charges (18 atoms, 108 k-points, spin-polarised): 36 s on 16 vCPUs (Intel Xeon)."]}}